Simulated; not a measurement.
{"material": "amorphous Ge₃₉As₂₉Te₃₂", "nominal_atomic_percent": {"As": 29.0, "Ge": 39.0, "Te": 32.0}, "how_its_cells_were_made": "A learned potential (a NEP) cooled 6 melts of about 100 atoms (starting temperature 1200 K) at 0.7 K/ps, under 0.3 GPa, and another, PET-MAD, annealed them. VASP, in r²SCAN+rVV10 without spin, then relaxed each glass's atoms and volume at 0 K. The melts were cooled under a load, which was chosen to bring six trial glasses near their measured densities. So fast a quench leaves more disorder than a real glass has, and the composition may really crystallise or unmix.", "cell": "Number 5 of 6. One cell's values scatter about the glass's.", "atoms_in_the_cell": {"As": 28, "Ge": 38, "Te": 31}, "structure": {"method": "A learned potential's quench, last relaxed in r²SCAN+rVV10 by our DFT code.", "cubic_cell_side_angstrom": 14.012, "positions_angstrom": {"As": [[12.25, 2.42, 0.45], [0.68, 7.51, 10.37], [12.26, 11.2, 4.97], [5.03, 9.45, 2.14], [5.21, 2.31, 0.38], [5.07, 9.41, 13.68], [5.45, 12.35, 4.53], [13.84, 0.43, 12.69], [9.85, 1.31, 11.47], [4.57, 9.58, 9.36], [9.55, 11.62, 11.15], [0.11, 7.49, 12.79], [4.1, 5.75, 9.13], [7.73, 9.97, 11.14], [7.64, 2.24, 0.15], [13.44, 1.94, 7.16], [8.06, 13.59, 11.31], [5.5, 13.07, 0.85], [3.41, 11.07, 5.11], [13.0, 0.49, 9.09], [6.43, 11.43, 2.44], [4.75, 11.71, 12.89], [12.7, 9.66, 6.8], [3.01, 6.86, 11.04], [2.36, 11.18, 13.31], [13.01, 4.69, 1.11], [13.7, 5.54, 9.24], [12.71, 4.24, 11.14]], "Ge": [[4.13, 7.81, 7.74], [10.27, 11.65, 8.68], [2.15, 3.55, 6.34], [10.64, 1.65, 2.22], [0.97, 3.9, 2.41], [1.92, 4.66, 8.55], [7.75, 13.78, 13.82], [10.23, 9.62, 7.09], [2.5, 4.66, 12.12], [13.71, 13.07, 4.5], [12.84, 11.56, 8.46], [0.23, 1.56, 1.75], [4.98, 3.43, 2.66], [2.07, 9.83, 8.99], [8.88, 3.65, 2.28], [9.58, 2.59, 5.85], [11.5, 12.04, 12.81], [6.56, 10.55, 5.84], [2.84, 1.19, 5.76], [6.14, 2.76, 6.07], [8.06, 3.01, 11.8], [13.74, 2.04, 10.82], [1.15, 12.58, 11.69], [8.39, 7.54, 9.92], [7.95, 6.08, 4.87], [9.37, 7.97, 3.77], [4.83, 3.95, 12.67], [12.89, 10.0, 2.86], [1.27, 11.91, 7.88], [8.56, 7.58, 1.34], [8.45, 5.52, 11.66], [1.82, 12.95, 5.71], [2.46, 6.76, 4.23], [11.66, 7.77, 12.59], [2.92, 10.6, 2.72], [0.16, 5.05, 12.97], [2.54, 12.69, 1.31], [10.62, 1.25, 9.12]], "Te": [[1.64, 7.98, 6.92], [11.38, 3.44, 7.86], [6.77, 5.86, 2.26], [13.84, 12.77, 1.85], [11.95, 7.64, 3.66], [2.66, 13.22, 9.65], [4.44, 4.75, 5.61], [2.27, 2.68, 10.28], [10.32, 4.73, 4.4], [11.06, 7.83, 10.03], [9.07, 10.56, 4.81], [10.1, 5.88, 13.83], [9.49, 7.16, 7.21], [9.15, 13.74, 7.53], [5.6, 8.13, 5.57], [7.74, 9.75, 13.75], [0.39, 4.9, 4.84], [3.37, 1.25, 3.26], [7.37, 1.88, 3.84], [6.07, 6.23, 12.56], [7.89, 3.73, 7.69], [11.18, 9.78, 0.21], [2.01, 1.43, 13.74], [6.38, 11.23, 8.36], [5.77, 2.57, 10.63], [3.06, 5.34, 1.73], [4.91, 0.78, 7.27], [1.2, 8.58, 2.54], [12.03, 1.12, 4.52], [13.37, 10.77, 10.98], [9.89, 13.22, 1.27]]}}, "density": {"method": "The volume that VASP's r²SCAN+rVV10 gave after the learned potential's quench.", "known_error": "It was about 4% under the measured density in 32 chalcogenide glasses and films.", "g_per_cm3": 5.32}, "thermal_conductivity": {"method": "Calculated by the harmonic theory of Allen and Feldman, in r²SCAN+rVV10 without spin, by our plane-wave PAW DFT code. That relaxed the cell's atoms again at its volume, to 0.003 eV/Å, and found its force constants by perturbation theory, at 300 eV and Γ. They were interpolated to 4×4×4 wavevectors. The long-ranged forces of the Born charges are left out in this cell, where the filled and empty levels at that k-point, which may be a defect's, lie within 0.5 eV, and the levels there are smeared by 0.05 eV. A mode's diffusivity sums its couplings to the others by the heat flux, and we gave that sum's delta function a Gaussian's standard deviation of 0.41 meV, which is four spacings of the lower half of the modes. The modes have Bose–Einstein statistics, and the structure is frozen at every temperature. Anharmonicity, the long free paths of sound waves, any electrons' heat and a film's interfaces are left out.", "known_error": "It usually reads low, and it failed its check on changes. For about 35 chalcogenide glasses and films at room temperature, it gave a median of about 0.75 of the measured value, and 0.6 to 1.15 for eight in ten. Most bulk selenides read about 0.7, as did Ge₂Sb₂Te₅, the best-measured film, while one laboratory's films and two Te-rich glasses mostly read high. It followed the changes among bulk Ge–Ga–Se glasses, but among like tellurides it did worse than assuming none. Other temperatures are unchecked, and many such glasses soften or crystallise below 600 K.", "at_300_k_w_per_m_k": 0.182, "along_x_y_and_z_at_300_k_w_per_m_k": [0.196, 0.173, 0.178], "by_temperature_w_per_m_k": {"100 K": 0.165, "150 K": 0.175, "200 K": 0.179, "250 K": 0.181, "300 K": 0.182, "400 K": 0.184, "500 K": 0.184, "600 K": 0.184}}, "run_times": ["r²SCAN+rVV10 relaxation, perturbation theory and Allen–Feldman sums in our DFT code (97 atoms): 829 s on 16 vCPUs (AMD EPYC)."]}